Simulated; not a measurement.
{"material": "amorphous SiO₂/largely crystalline HfO₂ with an oxide layer of 50% W and 50% Yb, at 10.9×10¹⁴ cations/cm²", "family": "thinner and thicker dipole layers between amorphous silica and largely crystalline hafnia", "design": {"dopant": "Yb", "codopant": "W", "share": 50, "cations": 12}, "added_cations_1e14_per_cm2": {"W": 5.44, "Yb": 5.44}, "method": "Learned potentials made this structure. NEP89 quenched the two films, and PET-MAD relaxed them, and then, with every mass set to 25 u, melted the middle of the stack at 5000 K, held it at 3200 K for 4.5 ps, cooled it to 1400 K in 9 ps and then to 100 K, and relaxed it. r²SCAN in VASP at 420 eV (PAW, Γ point, dipole correction) then relaxed it for up to 12 steps, towards 0.12 eV/Å. Atoms tagged 0 stayed where the potentials put them, and those tagged 2 moved as one body. A threshold shift is the vacuum step of a blank, which is the same stack with a layer of HfO₂, less this stack's. The learned potential is poor for open 4f shells, so it melted Lu in place of Yb, and only the DFT relaxation tells the two apart. There Yb is trivalent, with its 4f electrons held in the core, so their levels are left out of the gap. Our DFT code has no PAW file of Eu, Gd or Yb with 4f in the core, so VASP calculated these cells. The undoped ones are our DFT code's. The blank's layer has as many cations as this one. What HSE06 adds to the blank is taken from a blank with eight. No cell was tested for whether bonds still join the silica to the hafnia.", "check_against_measurements": "At this dose the method failed its check. With La, Al and Y, mean shifts from the blank were 0.37 V off, where predicting no shift gives 0.29, though the three came out in the measured order. From the stack with no layer, which wasn't the check's zero, they were 0.20 V off. The measured values were interpolated or scaled from other doses, and the other elements and quantities are unchecked at this one. No measured shift was compared for W. No measured shift was compared for Yb.", "limits": "There is no silicon channel, gate metal or fixed charge, and the layer was put at the interface by hand. The potentials have no explicit long-range electrostatics. PET-MAD's energies favour large dipoles more than r²SCAN's do, so it probably exaggerates differences between layers. The slab's free faces can set its gap. The melt's height is fixed by an assumed volume for each oxide, which the added thickness mostly repeats.", "note": "This is one small glass. Its step scatters from glass to glass by 0.6 to 1.2 V, depending on the layer, so only the mean of many is a prediction. A state's shares are of its weight inside VASP's PAW spheres, and another division would give other shares.", "zero_of_the_shifts": "The blank only adds HfO₂ to HfO₂, which should shift nothing, yet its vacuum step lies 0.41 ± 0.05 V from that of the stack with no layer, for an unknown cause. So the zero of these shifts is unsure by about that much, and those from the blank were mostly more negative than the measured ones. This layer's mean shift is negative from the blank and positive from the stack with no layer, so the calculation doesn't show which way it moves a threshold.", "threshold_shift_of_all_cells_V": {"mean": -0.281, "standard_error": 0.092, "cells": 128, "mean_from_the_stack_with_no_layer": 0.129}, "r2SCAN": {"vacuum_step_hafnia_less_silica_eV": -2.179, "slab_gap_eV": 2.373, "highest_filled_state_shares": {"O": 0.95, "Si": 0.01, "Hf": 0.0, "Yb": 0.04, "W": 0.0}, "lowest_empty_state_shares": {"O": 0.2, "Si": 0.0, "Hf": 0.09, "Yb": 0.02, "W": 0.69}, "threshold_shift_V": 0.826, "largest_force_left_eV_per_angstrom": 0.084, "dopants": {"W": {"effective_coordination_number": 4.42, "oxygen_bond_angstrom": 1.842, "share_of_its_oxygens_on_Si": 0.11, "share_of_its_oxygens_on_Hf": 0.61}, "Yb": {"effective_coordination_number": 5.3, "oxygen_bond_angstrom": 2.207, "share_of_its_oxygens_on_Si": 0.35, "share_of_its_oxygens_on_Hf": 0.42}}, "Si_O_Si_bridges": 42, "oxygens_on_one_Si": 12, "O_O_bonds": 0}, "structure_from_the_learned_potentials": {"cell_angstrom": [10.5, 10.5, 32.0], "elements": "O O O O Si Si O Si Si Si Si O O Si O O O O Si O O O Si O O O Si Si O Si Si Si Si O O O O Si O O O Si O Si O O O O Si O O O O O O Si Si O Si O O O O O Si O O O O Si O O Hf O O O O O O O O O O O O O O Hf O Hf O Hf O O Hf O O O O O Hf Hf O Hf O O O O O Hf O Hf Hf Hf O Hf O Hf O Hf O O O O O O Hf Hf Hf O Hf O O O Hf Hf Hf O O O O Hf Hf O O O Yb O O O W O O W Yb Yb O O O O O Yb O O O Yb O W W O O O O W O O O O O W Yb O O", "tags": "111001101011111101001001001001000101011101111011100000110100111010100101112111121122211222112212121121212222222112221212121211122212112121121112111111111111111111111111111111111111111", "positions_angstrom": [[1.624, 3.705, 11.102], [0.57, 5.906, 16.142], [9.379, 4.048, 15.012], [1.158, 9.436, 7.506], [10.282, 9.322, 8.312], [5.734, 5.279, 12.938], [5.446, 0.85, 14.259], [3.871, 9.848, 6.82], [1.833, 2.109, 11.306], [7.702, 5.45, 6.772], [3.426, 0.406, 9.615], [4.16, 7.421, 10.96], [1.026, 6.389, 10.771], [3.329, 6.972, 14.142], [5.52, 9.314, 12.433], [2.889, 1.816, 12.445], [6.388, 6.367, 6.572], [0.416, 1.381, 11.652], [8.786, 3.986, 9.165], [4.925, 8.612, 6.65], [10.222, 4.499, 9.544], [4.45, 1.598, 9.142], [5.206, 7.167, 7.333], [6.406, 1.325, 11.843], [5.641, 7.363, 8.898], [8.546, 9.056, 5.732], [4.103, 8.759, 11.864], [4.771, 2.083, 7.628], [7.656, 3.997, 6.037], [1.176, 4.938, 10.133], [1.164, 9.407, 5.894], [3.706, 4.853, 8.228], [9.131, 0.048, 6.135], [4.724, 5.042, 9.499], [3.899, 6.18, 7.293], [7.922, 3.363, 10.435], [9.299, 10.493, 7.765], [7.964, 3.668, 14.235], [3.19, 6.97, 15.771], [4.942, 3.909, 12.866], [9.624, 7.906, 7.852], [10.033, 0.165, 11.113], [9.337, 7.794, 13.845], [7.799, 2.131, 11.495], [3.575, 9.985, 10.947], [0.422, 7.996, 5.486], [2.124, 1.322, 9.88], [6.152, 5.937, 11.463], [5.224, 6.43, 10.207], [3.931, 3.467, 7.397], [6.352, 2.299, 7.496], [4.395, 0.877, 6.585], [0.125, 0.099, 5.428], [2.744, 9.601, 5.635], [10.444, 8.565, 17.013], [9.114, 9.352, 13.763], [9.46, 7.758, 6.216], [7.647, 10.159, 13.684], [7.792, 2.586, 6.842], [8.871, 6.288, 5.996], [7.132, 4.988, 13.783], [8.283, 2.703, 12.956], [4.778, 6.405, 13.696], [8.246, 1.367, 5.853], [6.199, 0.174, 12.986], [8.867, 2.793, 8.054], [9.97, 9.582, 12.342], [2.251, 5.004, 8.927], [7.91, 5.144, 8.377], [10.033, 10.042, 16.56], [3.472, 9.816, 8.408], [10.474, 9.657, 9.894], [10.437, 4.799, 18.359], [3.084, 5.948, 22.881], [1.478, 9.473, 26.569], [8.267, 6.08, 22.863], [8.683, 0.22, 17.206], [4.16, 4.334, 15.611], [5.564, 5.466, 22.193], [6.721, 5.974, 26.571], [3.662, 9.428, 22.904], [8.846, 3.468, 18.111], [1.793, 7.722, 24.752], [9.536, 9.478, 26.519], [9.532, 5.982, 26.526], [0.228, 7.877, 20.759], [1.147, 6.434, 18.809], [5.573, 0.725, 26.14], [4.323, 4.232, 24.559], [8.165, 5.978, 25.049], [5.678, 7.679, 21.083], [4.232, 7.558, 22.462], [4.323, 0.725, 24.554], [7.049, 4.227, 24.756], [4.002, 4.122, 22.306], [7.048, 0.726, 24.755], [10.253, 5.004, 20.401], [4.279, 5.985, 26.517], [0.315, 2.611, 22.002], [0.648, 2.981, 19.042], [5.577, 4.226, 26.143], [4.165, 0.808, 22.269], [7.047, 7.726, 24.758], [1.852, 2.422, 20.538], [1.796, 0.725, 24.752], [9.575, 0.726, 24.565], [9.535, 2.476, 26.52], [6.722, 9.476, 26.571], [1.794, 4.229, 24.746], [2.911, 9.474, 25.035], [4.28, 9.477, 26.509], [9.742, 0.666, 22.367], [1.422, 9.473, 20.604], [0.33, 0.724, 26.146], [9.574, 4.229, 24.566], [5.573, 7.726, 26.144], [8.446, 9.58, 22.883], [0.331, 4.225, 26.147], [1.908, 6.253, 13.745], [0.328, 7.723, 26.15], [6.455, 2.774, 19.805], [1.477, 5.971, 26.57], [8.472, 2.438, 22.953], [1.478, 2.478, 26.563], [5.794, 2.319, 22.469], [4.004, 2.577, 20.741], [4.78, 1.548, 19.059], [2.914, 5.976, 25.038], [8.163, 9.476, 25.048], [4.28, 2.477, 26.508], [9.774, 4.368, 22.383], [6.722, 2.476, 26.567], [2.302, 9.362, 16.139], [8.22, 7.544, 20.895], [8.165, 2.476, 25.046], [9.583, 7.886, 22.444], [2.912, 2.478, 25.034], [6.152, 1.646, 17.553], [5.021, 0.109, 20.478], [9.576, 7.723, 24.565], [0.365, 6.059, 22.623], [1.434, 6.207, 20.857], [1.69, 7.579, 17.185], [4.322, 7.725, 24.556], [2.731, 1.464, 18.756], [9.837, 10.216, 14.957], [0.497, 7.331, 12.495], [8.824, 6.216, 17.818], [2.43, 0.583, 21.326], [7.517, 8.223, 16.022], [2.643, 0.305, 17.14], [2.925, 7.792, 20.906], [6.18, 5.743, 16.832], [7.31, 7.087, 17.32], [6.955, 0.723, 15.879], [9.586, 1.54, 18.722], [0.469, 9.573, 22.549], [3.124, 8.347, 13.154], [3.143, 1.486, 15.967], [4.677, 3.845, 18.256], [6.463, 8.128, 18.496], [3.823, 2.636, 14.059], [7.917, 4.256, 21.342], [6.782, 5.596, 19.553], [1.65, 3.61, 14.465], [4.466, 8.521, 19.211], [10.257, 5.374, 13.008], [6.997, 6.257, 21.146], [3.808, 5.036, 17.205], [2.2, 9.099, 18.716], [3.077, 2.469, 22.993], [0.114, 0.467, 20.306], [0.645, 0.608, 17.24], [0.493, 4.914, 14.562], [2.413, 4.403, 20.992], [8.29, 1.193, 20.784], [8.613, 0.863, 10.858], [3.765, 6.712, 18.159], [4.348, 10.274, 17.806], [7.233, 2.557, 21.406], [6.839, 3.708, 17.542], [7.24, 2.83, 15.453], [2.166, 4.506, 17.491]]}, "structure_after_r2SCAN": {"cell_angstrom": [10.5, 10.5, 32.0], "elements": "O O O O Si Si O Si Si Si Si O O Si O O O O Si O O O Si O O O Si Si O Si Si Si Si O O O O Si O O O Si O Si O O O O Si O O O O O O Si Si O Si O O O O O Si O O O O Si O O Hf O O O O O O O O O O O O O O Hf O Hf O Hf O O Hf O O O O O Hf Hf O Hf O O O O O Hf O Hf Hf Hf O Hf O Hf O Hf O O O O O O Hf Hf Hf O Hf O O O Hf Hf Hf O O O O Hf Hf O O O Yb O O O W O O W Yb Yb O O O O O Yb O O O Yb O W W O O O O W O O O O O W Yb O O", "tags": "111001101011111101001001001001000101011101111011100000110100111010100101112111121122211222112212121121212222222112221212121211122212112121121112111111111111111111111111111111111111111", "positions_angstrom": [[1.63, 3.732, 11.092], [0.636, 5.984, 16.003], [9.476, 4.073, 14.886], [1.158, 9.436, 7.506], [10.282, 9.322, 8.312], [5.852, 5.292, 12.818], [5.5, 0.852, 14.19], [3.871, 9.848, 6.82], [1.844, 2.134, 11.249], [7.702, 5.45, 6.772], [3.414, 0.422, 9.591], [4.187, 7.415, 10.95], [1.038, 6.433, 10.681], [3.397, 6.991, 13.975], [5.604, 9.315, 12.343], [2.956, 1.836, 12.334], [6.388, 6.367, 6.572], [0.444, 1.398, 11.639], [8.786, 3.986, 9.165], [4.925, 8.612, 6.65], [10.215, 4.488, 9.569], [4.45, 1.598, 9.142], [5.206, 7.167, 7.333], [6.432, 1.33, 11.781], [5.641, 7.363, 8.898], [8.546, 9.056, 5.732], [4.165, 8.789, 11.797], [4.771, 2.083, 7.628], [7.656, 3.997, 6.037], [1.171, 4.952, 10.11], [1.164, 9.407, 5.894], [3.706, 4.853, 8.228], [9.131, 0.048, 6.135], [4.726, 5.042, 9.5], [3.899, 6.18, 7.293], [7.886, 3.387, 10.403], [9.299, 10.493, 7.765], [8.05, 3.697, 14.125], [3.294, 6.962, 15.608], [5.128, 3.89, 12.697], [9.624, 7.906, 7.852], [10.06, 0.198, 11.066], [9.38, 7.818, 13.8], [7.811, 2.142, 11.431], [3.588, 10.008, 10.923], [0.422, 7.996, 5.486], [2.097, 1.333, 9.823], [6.266, 5.991, 11.376], [5.247, 6.43, 10.181], [3.931, 3.467, 7.397], [6.352, 2.299, 7.496], [4.395, 0.877, 6.585], [0.125, 0.099, 5.428], [2.744, 9.601, 5.635], [10.574, 8.656, 16.87], [9.147, 9.377, 13.7], [9.46, 7.758, 6.216], [7.708, 10.206, 13.599], [7.792, 2.586, 6.842], [8.871, 6.288, 5.996], [7.24, 5.042, 13.69], [8.346, 2.706, 12.874], [4.821, 6.377, 13.538], [8.246, 1.367, 5.853], [6.251, 0.18, 12.915], [8.867, 2.793, 8.054], [9.98, 9.6, 12.277], [2.251, 5.004, 8.927], [7.91, 5.144, 8.377], [10.143, 10.126, 16.413], [3.472, 9.816, 8.408], [10.507, 9.653, 9.887], [10.549, 4.949, 18.087], [3.237, 6.153, 22.586], [1.646, 9.68, 26.25], [8.404, 6.313, 22.575], [8.796, 0.31, 17.057], [4.265, 4.396, 15.395], [5.691, 5.648, 21.879], [6.888, 6.182, 26.252], [3.778, 9.625, 22.604], [8.961, 3.64, 17.928], [1.96, 7.93, 24.433], [9.704, 9.685, 26.2], [9.7, 6.189, 26.207], [0.402, 8.08, 20.498], [1.242, 6.585, 18.585], [5.741, 0.932, 25.821], [4.491, 4.439, 24.24], [8.333, 6.185, 24.73], [5.847, 7.893, 20.834], [4.373, 7.756, 22.164], [4.49, 0.932, 24.235], [7.216, 4.434, 24.437], [4.136, 4.326, 22.0], [7.215, 0.933, 24.436], [10.39, 5.179, 20.142], [4.446, 6.192, 26.198], [0.46, 2.805, 21.696], [0.775, 3.158, 18.763], [5.744, 4.434, 25.824], [4.287, 1.008, 21.979], [7.214, 7.934, 24.439], [1.997, 2.628, 20.242], [1.964, 0.932, 24.432], [9.743, 0.934, 24.246], [9.702, 2.683, 26.201], [6.889, 9.684, 26.252], [1.961, 4.436, 24.427], [3.078, 9.681, 24.716], [4.447, 9.685, 26.19], [9.897, 0.86, 22.059], [1.582, 9.679, 20.372], [0.498, 0.932, 25.827], [9.742, 4.436, 24.247], [5.74, 7.933, 25.825], [8.599, 9.773, 22.572], [0.499, 4.432, 25.828], [1.927, 6.357, 13.609], [0.496, 7.931, 25.831], [6.561, 3.021, 19.569], [1.645, 6.178, 26.251], [8.637, 2.629, 22.657], [1.645, 2.686, 26.244], [5.928, 2.479, 22.212], [4.139, 2.77, 20.472], [4.895, 1.758, 18.813], [3.081, 6.183, 24.719], [8.331, 9.684, 24.729], [4.448, 2.684, 26.189], [9.926, 4.555, 22.067], [6.889, 2.683, 26.248], [2.442, 9.417, 15.932], [8.401, 7.706, 20.546], [8.333, 2.683, 24.727], [9.725, 8.08, 22.133], [3.08, 2.685, 24.714], [6.356, 1.811, 17.445], [5.116, 0.299, 20.218], [9.743, 7.93, 24.246], [0.497, 6.252, 22.337], [1.569, 6.397, 20.588], [1.806, 7.663, 16.98], [4.49, 7.932, 24.237], [2.865, 1.621, 18.514], [9.941, 10.27, 14.816], [0.471, 7.416, 12.346], [8.89, 6.372, 17.518], [2.54, 0.814, 21.081], [7.556, 8.481, 15.785], [2.75, 0.381, 16.938], [3.076, 7.985, 20.633], [6.22, 5.93, 16.581], [7.382, 7.271, 17.053], [6.992, 0.745, 15.805], [9.699, 1.703, 18.48], [0.609, 9.768, 22.278], [3.227, 8.414, 13.113], [3.19, 1.576, 15.738], [4.815, 3.998, 18.017], [6.574, 8.308, 18.265], [3.944, 2.68, 13.897], [8.06, 4.462, 21.087], [6.898, 5.767, 19.255], [1.748, 3.698, 14.266], [4.596, 8.725, 18.969], [10.284, 5.428, 12.848], [7.151, 6.444, 20.85], [3.955, 5.222, 16.952], [2.362, 9.302, 18.493], [3.232, 2.686, 22.703], [0.249, 0.638, 20.047], [0.759, 0.704, 17.045], [0.561, 4.983, 14.391], [2.547, 4.596, 20.706], [8.423, 1.384, 20.493], [8.647, 0.895, 10.786], [3.871, 6.916, 17.956], [4.526, 10.45, 17.542], [7.363, 2.745, 21.139], [6.966, 3.895, 17.338], [7.303, 2.883, 15.332], [2.312, 4.696, 17.28]]}, "run_times": ["melt and quench of 2 cells with the learned potential PET-MAD, 64 runs (183 atoms): 2,363 to 5,221 s each on 4 vCPUs (AMD EPYC, Intel Xeon).", "r²SCAN relaxation in VASP, 128 runs (183 atoms): 1,918 to 6,652 s each on 16 vCPUs (AMD EPYC, Intel Xeon).", "HSE06 single point in VASP, 4 runs (183 atoms): 1,917 to 3,871 s each on 16 vCPUs (AMD EPYC)."]}